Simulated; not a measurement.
{"property": "XPS core-level shifts at a defect", "host": "hexagonal La₂O₃", "formula": "La2O3", "space_group": "P-3m1", "defect": "Hf on a site of La next to Y on a site of La", "symbol": "Hf_La–Y_La(+1)", "charge": 1, "series": ["Core-level shifts of Hf in hexagonal La₂O₃", "Core-level shifts of Y in hexagonal La₂O₃", "Core-level shifts of the host's atoms around a guest on a site of La next to Y on a site of La in hexagonal La₂O₃"], "method": "Every value is calculated by DFT, and not measured, in the plane-wave PAW program VASP 6.6.1. The cell has 120 sites, on a lattice from r²SCAN in our DFT code, with one mean-value k-point, a cutoff of 410 eV and the PAW files Hf_sv_GW, La, O and Y_sv. The start is the lowest state of this charge in an earlier search of many sites, shapes and spins, in r²SCAN and HSE06. Its relaxation is in the meta-GGA r²SCAN, as a closed shell. That state's bonds, charges and core levels are used to choose at most three atoms, within 5.5 Å of the defect. On that structure, r²SCAN, the screened hybrid HSE06 and the GGA PBEsol give each one's binding energy as the difference of two total energies (ΔSCF), without and with a whole core hole. Its electron leaves the cell, the valence electrons relax, and the atoms and the other core electrons are held. The hole has no spin, and there is no spin–orbit coupling. Such an energy holds a constant of the PAW file, so only its shift is given, from a reference in the same supercell. Our own code aligns each cell with the perfect one by its far atoms' core levels, and takes out the potential of a charged defect's images, as Kumagai and Oba's point charges (Phys. Rev. B 89, 195205) in the crystal's calculated static permittivity. Bader charges are from critic2, with the smooth valence density summed in the whole density's basins, so they can differ from all-electron ones. The warm-ups start from neutral atoms' density, which in a charged cell draws a harmless warning from VASP's mixer (BRMIX).", "definitions": "A positive shift is to a higher binding energy. It's that between two peaks of one sample, with one Fermi level, in the limit of few defects. A defect that moves the Fermi level also moves all the peaks together, which isn't counted. A charged defect's own potential is counted, with no screening by free carriers or by a nearby defect of the other sign. The initial-state part is from the Kohn–Sham core level in the ground state, and the screening part is the rest, which is negative where the electrons screen the hole better than at the reference. The final state is the one that an SCF with a closed shell reached, and there are no satellites, widths or intensities. Few atoms lie beside a dilute defect, so a shift doesn't show that its peak could be seen. A small v is a vacancy.", "lab_check": "This method missed its lab check, whose mark was a mean miss of 25%. On 36 shifts of a host's atom with one or two known bonds changed, r²SCAN's mean miss was 0.63 eV, or 56% of the measured shifts' mean size (59% in HSE06 and 52% in PBEsol). Of the 34 that were measured at 0.3 eV or more, it gave 33 the right sign and 1 almost no shift, but it gave the smaller shift of Si–H in silicon the wrong sign. All are lines of O, C, Si, Ge or As, so no metal's line was checked, and none was measured at a lone defect in a bulk crystal. They are of the same bond at a surface, at an interface or in a film, where its strain, screening and charge differ. Our shift was too large in 13 of the 14 where our defect was charged (mostly O–H), and too small in 15 of the 22 where it was neutral. On 6 shifts between two forms of a guest, mostly in heavily doped or implanted samples, r²SCAN's mean miss was 2.55 eV (89%), with every sign right. Most of that miss is from two shifts in SiO₂ between forms of opposite charge, which it made about 2.5 times too large.", "known_error": "In our tests in r²SCAN, a cell about twice as large moved 35 shifts at 16 charged defects by a mean 0.02 eV (1.5% of their mean size) and at most 0.08, and 12 shifts at 6 neutral ones by a mean 0.04 eV (6%) and at most 0.15, at a deep defect in silicon. A cutoff of 600 eV with harder PAW files for the light elements moved 20 shifts by a mean 0.01 eV (0.7%). Like atoms' core levels in the perfect cells differ by up to 0.04 eV, and mostly by under 0.01, so a shift of under 0.1 eV means little. Searching 61 defects again, with three times the random moves, found a lower state at 7 of their 183 stable charges (4%).", "notes": ["In our tests on a few gas molecules, this PAW file for Hf, with its frozen core, made Hf 4f shifts from the HfO₂ molecule's line about 0.3 eV (19%) larger than all-electron ΔSCF's in PySCF."], "lines": [{"line": "Hf 4f", "atom": "Hf1", "which": "the defect's own Hf", "neighbours_in_r²SCAN": "6 O at 2.10 to 2.17 Å", "Bader_charge_in_r²SCAN_e": 2.6, "against": "the line of Hf_La(+1) in the same crystal", "shift_eV": {"r²SCAN": -0.03, "HSE06": -0.04, "PBEsol": -0.03}, "agreement_between_methods": "The three methods agree that it's within 0.1 eV of zero. They span 0.01 eV.", "parts_in_r²SCAN_eV": {"initial_state": -0.04, "screening": 0.01}, "alignment_and_images_included_in_r²SCAN_eV": -0.11, "reference_sites_in_r²SCAN": [{"neighbours": "6 O at 2.11 to 2.17 Å", "Bader_charge_e": 2.59}]}, {"line": "Y 3d", "atom": "Y3", "which": "the defect's own Y", "neighbours_in_r²SCAN": "7 O at 2.24 to 2.60 Å", "Bader_charge_in_r²SCAN_e": 2.21, "against": "the line of Y_La(0) in the same crystal", "shift_eV": {"r²SCAN": -0.08, "HSE06": -0.1, "PBEsol": -0.07}, "agreement_between_methods": "The three methods agree that it's within 0.1 eV of zero. They span 0.03 eV.", "parts_in_r²SCAN_eV": {"initial_state": -0.14, "screening": 0.06}, "alignment_and_images_included_in_r²SCAN_eV": 0.03, "reference_sites_in_r²SCAN": [{"neighbours": "7 O at 2.25 to 2.69 Å", "Bader_charge_e": 2.19}]}, {"line": "O 1s", "atom": "O7", "which": "the O whose bonds the defect changes most, or one of several such, which is on or near a site of its own, 2.2 Å from the nearest part of the defect", "neighbours_in_r²SCAN": "1 Hf at 2.16 Å, 1 Y at 2.54 Å and 3 La at 2.62 to 3.00 Å", "Bader_charge_in_r²SCAN_e": -1.42, "against": "the line of O on the same kind of site in the perfect crystal", "shift_eV": {"r²SCAN": 0.54, "HSE06": 0.53, "PBEsol": 0.48}, "shift_from_the_mean_line_of_all_its_sites_eV": {"r²SCAN": 0.27, "HSE06": 0.27, "PBEsol": 0.23}, "agreement_between_methods": "The three methods agree on the sign. They span 0.06 eV, or 12% of their mean size.", "parts_in_r²SCAN_eV": {"initial_state": 0.35, "screening": 0.19}, "alignment_and_images_included_in_r²SCAN_eV": -0.08, "reference_sites_in_r²SCAN": [{"is_this_atom's": true, "share": 0.33, "neighbours": "6 La at 2.73 Å", "Bader_charge_e": -1.44, "shift_from_the_mean_eV": -0.26}, {"share": 0.67, "neighbours": "4 La at 2.37 to 2.45 Å", "Bader_charge_e": -1.36, "shift_from_the_mean_eV": 0.13}]}], "structure_in_r²SCAN": {"shape": "One Hf lies on a 7-fold site of La, with 6 O at 2.10 to 2.17 Å. One O lies between the sites, with 4 La at 2.31 to 2.57 Å and 3 O at 2.86 to 2.88 Å. One Y lies on a 7-fold site of La, with 7 O at 2.24 to 2.60 Å. A 4-fold site of O is empty, 2.66 Å from the Hf, 1.06 Å from the O and 5.96 Å from the Y. The empty site of O is of kind 2 of 2, which has 4 La at 2.37 to 2.45 Å in the perfect crystal.", "largest_force_eV_per_Å": 0.03, "triplet_above_the_closed_shell_at_this_structure_and_k_point_eV": 4.28, "nearest_and_most_shifted_atoms": {"columns": "atom, x, y and z (Å from the defect's middle), Bader charge (e), and initial-state shift (eV; Hf 4f, La 3d, O 1s and Y 3d) from its own site in the perfect crystal, or for one of the defect's own atoms from its reference", "rows": ["Hf1 0.460 -0.257 0.882 +2.60 -0.04", "O2 0.491 -0.281 -2.846 -1.35 -0.19", "Y3 -1.438 0.835 3.746 +2.21 -0.14", "O4 -1.115 0.641 -0.173 -1.37 +0.25", "O5 2.087 0.668 -0.124 -1.38 +0.24", "O6 0.457 -2.149 -0.097 -1.38 +0.21", "O7 -1.111 -1.082 2.109 -1.42 +0.35", "O8 0.414 1.549 2.067 -1.42 +0.34", "O9 2.033 -1.151 2.083 -1.41 +0.35", "O10 0.415 -0.183 4.474 -1.37 -0.14", "O11 -1.372 3.035 4.279 -1.39 +0.00", "O12 -3.308 -0.335 4.265 -1.39 +0.00", "La13 0.463 -2.563 -2.515 +2.09 +0.11", "La14 2.480 0.855 -2.530 +2.09 +0.11", "La15 -1.514 0.846 -2.550 +2.09 +0.07", "O16 -1.524 0.859 6.130 -1.38 -0.08", "La17 4.290 -0.242 0.654 +2.09 +0.28", "La18 2.445 3.033 0.630 +2.08 +0.28", "La19 2.354 -3.643 0.639 +2.09 +0.29", "La20 -1.407 -3.683 0.648 +2.08 +0.27"]}, "references": {"Hf_La(+1)": "One O lies between the sites, with 4 La at 2.30 to 2.57 Å and 3 O at 2.85 to 2.87 Å. One Hf lies on a 7-fold site of La, with 6 O at 2.11 to 2.17 Å. A 4-fold site of O is empty, 1.06 Å from the O and 2.64 Å from the Hf. Those two atoms are 3.70 Å apart. The empty site of O is of kind 2 of 2, which has 4 La at 2.37 to 2.45 Å in the perfect crystal.", "Y_La(0)": "One Y lies on a 7-fold site of La, with 7 O at 2.25 to 2.69 Å."}, "primitive_cell_Å": ["3.9352 0.0000 0.0000", "-1.9676 3.4080 0.0000", "0.0000 0.0000 6.1270"], "supercell_matrix": [[2, 4, 0], [2, -2, 0], [-1, -2, -2]], "nearest_image_Å": 13.6}, "run_times": ["r²SCAN relaxation in VASP, with core levels and a triplet's single point, 3 runs (120 atoms): 2,207 to 3,326 s each on 16 vCPUs (AMD EPYC, Intel Xeon).", "r²SCAN relaxation of the perfect cell in VASP, with core levels (120 atoms): 1,021 s on 16 vCPUs (AMD EPYC).", "r²SCAN single point in VASP, and its Bader charges in critic2, 4 runs (120 atoms): 481 to 1,369 s each on 16 vCPUs (AMD EPYC, Intel Xeon).", "r²SCAN single points without a core hole and with each, in VASP, from a semilocal warm-up, 4 runs (120 atoms): 1,799 to 3,946 s each on 16 vCPUs (AMD EPYC, Intel Xeon).", "HSE06 single point without a core hole, in VASP, from a semilocal warm-up, 4 runs (120 atoms): 1,509 to 1,765 s each on 16 vCPUs (AMD EPYC, Intel Xeon).", "HSE06 single point with a core hole, in VASP, from a semilocal warm-up, 7 runs (120 atoms): 1,027 to 2,468 s each on 16 vCPUs (AMD EPYC, Intel Xeon).", "PBEsol single points without a core hole and with each, in VASP, from a semilocal warm-up, 4 runs (120 atoms): 527 to 1,007 s each on 16 vCPUs (AMD EPYC).", "PBEsol single point without a core hole, in VASP, from a semilocal warm-up (120 atoms): 292 s on 16 vCPUs (AMD EPYC)."]}